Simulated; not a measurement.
{"formula": "La3Cd2As6", "space_group": "C2/m", "property": "band gap", "method": {"name": "HSE06, without phonons or spin–orbit coupling", "program": "dft", "known_error": "In our tests HSE06 closed several narrow gaps, of up to 0.3 eV, and an optical one of 0.75 eV. A zero can also be false where the real crystal has a lower symmetry."}, "structure": {"cell": {"a": 22.043, "b": 4.098, "c": 12.325, "beta": 100.74}, "sites": [["La", "4i", 0.1089, 0, 0.5387], ["La", "4i", 0.1082, 0, 0.8672], ["La", "4i", 0.1091, 0, 0.2029], ["Cd", "4i", 0.2509, 0, 0.1038], ["Cd", "4i", 0.2509, 0, 0.3963], ["As", "2a", 0, 0, 0], ["As", "2d", 0, 0.5, 0.5], ["As", "4i", -0.0011, 0, 0.6659], ["As", "4i", 0.3314, 0, 0.61], ["As", "4i", 0.3317, 0, 0.9446], ["As", "4i", 0.3399, 0, 0.2796], ["As", "4i", 0.5009, 0, 0.1667]], "relaxed_in": "r²SCAN", "starting_structure": "a measured one from the Crystallography Open Database"}, "values": {"band_gap_eV": 0.0}, "ground_state": {"method": "r²SCAN", "program": "dft", "energy_above_hull_meV_per_atom": 15, "band_gap_eV": 0.0, "magnetic_order": "none"}, "run_times": {"this_property": ["HSE06 single point with band energies (22 atoms, 24 k-points, bands at 8 k-points): 51 s on 32 vCPUs (AMD EPYC)."]}}